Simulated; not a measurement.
{"formula": "Hf4GaAl", "space_group": "P4/mcc", "property": "plasma frequency and Fermi velocity", "method": {"name": "r²SCAN", "program": "The DFT code and BoltzTraP2 26.3.1", "known_error": "In our tests on 28 metals, its plasma frequencies missed the measured ones by 13% in the median and were mostly too high, most of all in the magnets Fe and FeSn, at 1.7 and 2.6 times the measured."}, "notes": ["BoltzTraP2 interpolated the bands from 231 irreducible k-points. The sums over the Fermi surface are at 300 K, without spin–orbit coupling. The plasma frequency is Drude's, unscreened. All electrons are taken to have one mean free path λ, which isn't calculated. Correlations that make electrons heavier are left out."], "values": {"plasma_frequency_eV": 3.63, "rms_fermi_velocity_1e5_m_per_s": 3.35, "resistivity_times_mean_free_path_1e-16_ohm_m2": 13.6, "lowest_plasma_frequency_eV": 2.95, "highest_plasma_frequency_eV": 4.7, "resistivity_times_mean_free_path_along_best_axis_1e-16_ohm_m2": 8.76, "resistivity_times_mean_free_path_along_worst_axis_1e-16_ohm_m2": 18.7}, "structure": {"cell": {"a": 6.738, "c": 5.258}, "sites": [["Hf", "8m", 0.1508, 0.3452, 0], ["Ga", "2a", 0, 0, 0.25], ["Al", "2c", 0.5, 0.5, 0.25]], "relaxed_in": "r²SCAN", "starting_structure": "a calculated one from the Alexandria database"}, "ground_state": {"method": "r²SCAN", "program": "dft", "energy_above_hull_meV_per_atom": 19, "magnetic_order": "none"}, "notes_on_the_results": {"notes": ["The plasma frequency is 2.95 eV in the ab plane and 4.70 along c, with a root mean square of 3.63. On their own k-mesh, these sums have 0.89 states per eV and atom at the Fermi level.", "The resistivity times λ is 18.7 × 10⁻¹⁶ Ω m² in the ab plane and 8.76 along c, with a harmonic mean of 13.6."]}, "run_times": {"this_property": ["r²SCAN single point with band energies (12 atoms, 180 k-points, bands at 42 k-points): 41 s on 4 vCPUs (Intel Xeon).", "r²SCAN single point with band energies, 4 runs (12 atoms, 180 k-points): from 18 s (bands at 100 k-points) to 56 s (bands at 320 k-points) on 16 vCPUs, summing to 2.2 min.", "BoltzTraP2, band interpolation and Boltzmann transport, 3 runs (12 atoms): from 4 s (9 bands, 42 irreducible k-points) to 4 s (11 bands, 231 irreducible k-points) on 4 vCPUs (AMD EPYC), summing to 12 s.", "Together these used 39 vCPU-minutes."]}}